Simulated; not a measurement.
{"formula": "ScHfFeCo", "space_group": "F-43m", "property": "orbital make-up of the electronic states", "method": {"name": "r²SCAN, with Löwdin's projections of the states", "program": "our DFT code", "known_error": "In our tests on 61 crystals, our DFT code and VASP agreed within 0.05 eV on a centre and 1 point on a share nine times in ten, but another choice of orbitals often changes a share by 10 to 60% of itself, and typically moves a centre by 0.1 eV, or by 0.3 for an early metal's d and 0.7 for a metal's p."}, "notes": ["Our DFT code projects the states on free atoms' orbitals, made orthogonal by Löwdin's method, and our own script averages over energy, so counts and shares are approximate.", "A shell's centre is the mean energy of the middle 80% of its filled states, over all its element's atoms, and its marks are the means around their 10% and 90% points. Its count includes its share of the bonds, so a formally empty shell has one too.", "Energies are from the Fermi level, and states are counted down to −12 eV, or −17 for Sc 3d and Hf 5d. A shell may have gaps between its marks, so its centre is a mean and needn't be a level. Weight in a distant band can pull a mark far out, and the centre too.", "Densities of states are of both spins, and are converged to about 5%, except beside narrow peaks and in dips. Those at the Fermi level are averaged over about 0.1 eV, so beside a steep edge they take in its tail.", "The rest of the states lies in shells that aren't named, such as most elements' outer s, or in no orbital, as between the atoms. Most metals' empty p shells aren't projected on, so their neighbours' counts and shares take in part of that weight.", "The d shell of Sc is wide enough to take in part of the neighbours' states, so its weight in the filled states and at the Fermi level can be too high.", "These states are calculated without spin–orbit coupling, which would split Hf 5d.", "The remaining notes are on the crystal's structure and ground state.", "r²SCAN puts the magnetic metals Cr, Fe and Co too low in energy beside many of their compounds, so one that has been made can seem unstable, most of all where that element is among its competing phases.", "r²SCAN can give a metal moments that are too large, or that the real one lacks, and can choose the wrong order."], "caution": "The crystal's structure or ground state is in some doubt; see the notes after the results.", "structure": {"cell": {"a": 6.27}, "sites": [["Sc", "4a", 0, 0, 0], ["Hf", "4b", 0.5, 0.5, 0.5], ["Fe", "4c", 0.25, 0.25, 0.25], ["Co", "4d", 0.75, 0.75, 0.75]], "relaxed_in": "r²SCAN", "starting_structure": "a calculated one from the Alexandria database"}, "values": {"filled_shells": {"Sc 3d": {"electrons_per_atom": 2.0, "centre_eV": -1.92, "lower_mark_eV": -3.7, "upper_mark_eV": -0.7}, "Hf 5d": {"electrons_per_atom": 3.2, "centre_eV": -2.1, "lower_mark_eV": -3.7, "upper_mark_eV": -0.8}, "Fe 3d": {"electrons_per_atom": 7.0, "centre_eV": -1.33, "lower_mark_eV": -2.7, "upper_mark_eV": -0.5}, "Co 3d": {"electrons_per_atom": 7.9, "centre_eV": -1.98, "lower_mark_eV": -3.2, "upper_mark_eV": -0.9}}, "states_at_the_fermi_level_per_eV_per_atom": 0.29, "mean_states_per_eV_per_atom_in_ranges_from_the_fermi_level": {"−1.5 to 0 eV": 1.63, "−0.3 to 0 eV": 0.28, "0 to 0.3 eV": 0.32, "0 to 1.5 eV": 0.58}, "shares_at_the_fermi_level_percent": {"Fe 3d": 29, "Hf 5d": 19, "Sc 3d": 14, "Co 3d": 9, "the rest": 29}, "states_at_the_fermi_level_per_eV_per_atom_of_its_element": {"Sc 3d": 0.16, "Hf 5d": 0.22, "Fe 3d": 0.34, "Co 3d": 0.11}}, "ground_state": {"method": "r²SCAN", "program": "our DFT code", "energy_above_hull_meV_per_atom": 101, "magnetic_order": "antiferromagnetic"}, "notes_on_the_results": {"notes": ["Within 1.5 eV of the Fermi level the density of states, per eV and atom and averaged over about 0.1 eV, is highest (2.65) at −1.25 eV. It stays above half of that from −2.33 to −0.43 eV, which reaches beyond those 1.5 eV. Within 1.5 eV of the Fermi level it is lowest (0.27) at −0.15 eV.", "The remaining notes are on the crystal's structure and ground state.", "In its magnetic order, a distortion strains the crystal by up to 1.1%, which is averaged out in the structure that is given."]}, "run_times": {"this_property": ["Our DFT code, r²SCAN single point with density of states (8 atoms, 384 k-points, 2,475-point k-mesh for the density of states, spin-polarised): 69 s on 16 vCPUs (Intel Xeon)."]}}